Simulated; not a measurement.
{"step": "H in the O vacancy → the vacancy + H on a nearby anion, in a cell of charge +1", "site": "a vacancy of O", "place": "0.8 Å into the amorphous Al₂O₃ from interface 1, the Si face, (0001), of 4H-SiC under Al₂O₃", "stack": "Al₂O₃ on 4H-SiC(0001)", "series": ["the reactions of one O vacancy (at O156, a vacancy of O) in a stack of Al₂O₃ on 4H-SiC(0001), by the reagent", "the step H in the O vacancy → the vacancy + H on a nearby anion, in a cell of charge +1, at the O vacancy of amorphous Al₂O₃ in a stack of Al₂O₃ on 4H-SiC(0001), by its depth at interface 1, the Si face, (0001), of 4H-SiC under Al₂O₃"], "model": "The clean cell has 285 atoms and is 11.1 × 11.1 Å in the plane. It repeats 12 Å of 4H-SiC and 12 Å of amorphous Al₂O₃, with no vacuum. The cell is a periodic stack of 12 Å of 4H-SiC(0001), at its own r²SCAN lattice in the plane, and 12 Å of amorphous Al₂O₃, of about 3.1 g/cm³. The channel's two faces have 13 Si–O, 7 C–Al, 6 C–O, 2 C–H and 2 Si–H bonds. The film has just enough oxygen to close every shell. The learned potentials NEP89 and PET-MAD melted the film and cooled it over about 90 ps, with restraints that kept the faces' chosen bonds, the layers and a small dipole, and kept it from crystallising. It was chosen from several such quenches for a clean gap and a weak field in the channel, in r²SCAN. r²SCAN made and undid 12 defects in it, to let it settle, and relaxed its atoms and its period. A real interface has many local structures, and this is only one model. The disorder of so small a cell leaves a built-in field of about 0.9 V/nm in the film, in HSE06, which shifts its levels with depth.", "method": "Plane-wave PAW DFT in our DFT code, with waves that fade out about a cutoff of 510 eV and end at 561, the one k-point (¼, ¼, ¼) and 0.01 eV of Gaussian smearing. A model of springs sketched routes for this step, with its possible partners and the sides from which they meet. A learned potential followed those, and proposed 4 routes. The meta-GGA r²SCAN took a single point at each one's top, and relaxed the ends of the lowest 3, with all atoms free in a fixed lattice. It ran a climbing-image nudged elastic band of five inner images on 1 of them. The screened hybrid HSE06 then relaxed that route's ends and band again. The values in the double range-separated hybrid HISS are single points on HSE06's structures. A charge's periodic images are removed by this study's own solution of Komsa and Pasquarello's model for layered dielectrics. A band edge is the bulk's in the same functional, lined up by the potential in its layer. Every functional's start, top and end were solved with a search for lower electronic states. This is one step at one site of one model, and another mechanism can be lower. The energies have no vibrations, tunnelling or temperature.", "known_errors": "Against 10 measured activation energies of H₂'s reaction with dangling bonds and of the H's loss, with zero-point terms, HSE06 was 0.35 eV off on average (16% of their size). That missed our marks, but beat predicting no change between like cases. The others' mean misses were: HISS 0.36 eV (17%), r²SCAN 0.39 eV (18%). At the Si and Ge of a channel, its barriers counted from H₂ in the gas were on average 0.33 eV too low (21%), and its energies to free an H atom 0.48 eV too high (18%). Some of the measured barriers count from H₂ dissolved in the oxide, which could move that first error by 0.1 eV (6%) either way. Those are all in Si, SiGe, SiC or SiO₂, and no other material's, passivant's or step's energy was checked. In 162 cases drawn at random, a wider search from another seed found a top over 0.1 eV lower in r²SCAN for 11, by up to 1.05 eV (65% of its barrier). In 124 cases, VASP's r²SCAN barrier on the same structures differed by 0.01 eV on average (0.9%).", "notes": ["In r²SCAN another route's end, with the products placed otherwise, lies 0.44 eV under this one's, so the barrier from there is that much higher."], "conventions": "The reaction energy is the end's less the start's. Each is this route's own local minimum, with the reactants or the products side by side, and their lowest form can lie well under it. Atoms keep their numbers in the clean stack, but for added ones and the site's own H, which follow those, and z runs across the layers. Each near atom is given in one periodic image, so a bond may cross the cell's edge. An IAO charge is an atom's charge in our DFT code's intrinsic atomic orbitals. This thin cell's gap is wider than the bulk's, so it can hold a carrier on atoms that it would leave in a thick layer.", "bonds_in_HSE06": {"broken": ["Si141–H286"], "formed": ["O159–Al221", "O285–H286"]}, "barrier_eV": {"HSE06": 2.58, "HISS": 2.88, "r²SCAN": 2.59}, "reverse_barrier_eV": {"HSE06": 0.16, "HISS": 0.18, "r²SCAN": 0.1}, "reaction_energy_eV": {"HSE06": 2.41, "HISS": 2.7, "r²SCAN": 2.49}, "agreement_of_the_functionals": {"spread_of_the_barrier": "0.30 eV, or 12% of HSE06's barrier", "all_give_the_reaction_energy_one_sign": true}, "paths": {"HSE06": {"distance_along_it_angstrom": [0.0, 0.33, 0.74, 1.15, 1.51, 1.96, 2.36], "uncorrected_energy_eV": [0.0, 0.07, 0.61, 1.85, 2.57, 2.43, 2.4], "lengths_angstrom": {"Si141–H286": [1.52, 1.53, 1.65, 1.94, 2.25, 2.59, 2.74], "O159–Al221": [2.5, 2.38, 2.32, 2.29, 2.27, 2.2, 2.16], "Al197–H286": [2.43, 2.56, 2.67, 2.74, 2.83, 2.94, 3.01], "O285–H286": [2.7, 2.53, 2.12, 1.64, 1.2, 1.02, 1.0]}}, "r²SCAN": {"distance_along_it_angstrom": [0.0, 0.34, 0.75, 1.15, 1.57, 1.93, 2.33], "uncorrected_energy_eV": [0.0, 0.07, 0.57, 1.77, 2.58, 2.5, 2.48], "lengths_angstrom": {"Si141–H286": [1.53, 1.54, 1.65, 1.94, 2.3, 2.57, 2.73], "O159–Al221": [2.47, 2.36, 2.3, 2.27, 2.24, 2.19, 2.15], "Al197–H286": [2.4, 2.51, 2.64, 2.7, 2.82, 2.92, 3.0], "O285–H286": [2.71, 2.55, 2.15, 1.68, 1.18, 1.03, 1.0]}}}, "hydrogen's_vibrations_in_r²SCAN": {"moving_atoms_with_all_others_held": ["H286"], "harmonic_modes_per_cm": {"start": [814, 832, 1928], "top": ["788i", 1169, 1260], "end": [768, 1147, 2951]}, "zero_point_energy_to_add_eV": {"barrier": {"H": -0.071, "D": -0.05}, "reverse_barrier": {"H": -0.151, "D": -0.107}, "reaction_energy": {"H": 0.08, "D": 0.057}}}, "rates": {"about": "Estimates as (kT/h) exp(−barrier/kT), with any zero-point term above, and with no entropy or tunnelling. They are for atoms that already lie as at that end, so the supply of a reactant isn't in them. A barrier under 0.15 eV has none, nor has a path with no top between its ends, or an end that is held or that lies over a dip. The isotope ratio is from the harmonic partition functions of the modes above. An error of 0.1 eV is a factor of 18 at 125 °C, and of 6 at 400 °C.", "forward at 125 °C": {"log10_per_second": {"HSE06": -18.8, "HISS": -22.6, "r²SCAN": -19.0}, "spread_in_decades": 3.8, "rate_over_that_with_D_for_every_moving_H": 2.0}, "forward at 400 °C": {"log10_per_second": {"HSE06": -5.6, "HISS": -7.9, "r²SCAN": -5.7}, "spread_in_decades": 2.3, "rate_over_that_with_D_for_every_moving_H": 1.7}}, "electrons_in_HSE06": {"gap of 4H-SiC, eV": 3.13, "start": {"iao_charges": {"H286": -0.17, "Si141": 0.98, "Al197": 1.33, "O285": -0.9}}, "top": {"iao_charges": {"H286": 0.26, "Si141": 0.58, "Al197": 1.23, "O285": -0.78}, "localised orbitals over the valence edge of 4H-SiC": [{"eV": -0.31, "spin": "both", "filling": 1.0, "largest_shares": {"Si141": 0.18, "H286": 0.18, "O285": 0.06, "C132": 0.05}}]}, "end": {"iao_charges": {"H286": 0.4, "Si141": 0.55, "Al197": 1.11, "O285": -0.74}, "localised orbitals over the valence edge of 4H-SiC": [{"eV": -0.09, "spin": "both", "filling": 1.0, "largest_shares": {"Si141": 0.29, "Al197": 0.11, "H286": 0.1, "C132": 0.07}}]}}, "ends_in_HSE06": {"start": [{"atom": "H286", "bonds_angstrom": {"Si141": 1.525}}, {"atom": "Si141", "bonds_angstrom": {"H286": 1.525, "C132": 1.859, "C129": 1.865, "C125": 1.869}, "bond_angles_degrees": [105.3, 106.3, 109.6, 110.6, 112.0, 112.7]}, {"atom": "Al197", "bonds_angstrom": {"O159": 1.748, "O238": 1.82, "O152": 1.823, "O211": 1.877}, "bond_angles_degrees": [86.4, 89.7, 109.5, 111.7, 113.0, 132.4]}, {"atom": "O285", "bonds_angstrom": {"Al243": 1.735, "Al264": 1.846, "Al248": 1.875}, "bond_angles_degrees": [104.3, 117.2, 138.4]}], "end": [{"atom": "H286", "bonds_angstrom": {"O285": 0.998}}, {"atom": "Si141", "bonds_angstrom": {"C132": 1.911, "C125": 1.926, "C129": 1.956}, "bond_angles_degrees": [102.5, 104.8, 108.3]}, {"atom": "Al197", "bonds_angstrom": {"O159": 1.822, "O152": 1.893, "O211": 1.93, "O238": 1.933}, "bond_angles_degrees": [80.1, 81.1, 96.8, 110.9, 112.0, 136.0]}, {"atom": "O285", "bonds_angstrom": {"H286": 0.998, "Al243": 1.815, "Al264": 2.065, "Al248": 2.127}, "bond_angles_degrees": [94.7, 94.8, 100.8, 103.7, 112.9, 139.6]}]}, "near_atoms_in_HSE06_angstrom": {"start": {"H286": [-0.76, -0.13, -0.87], "O285": [0.71, 0.63, 1.26], "Al248": [-0.2, 2.11, 0.56], "Si141": [-0.68, -0.14, -2.39], "Al243": [-0.1, -0.3, 2.49], "O160": [1.27, 2.02, -0.71], "Al264": [2.36, 0.68, 0.45], "O165": [2.32, -0.75, -0.74], "O211": [-1.67, -0.98, 1.8], "Al197": [-2.79, -0.79, 0.3], "O278": [-1.96, 1.66, 1.4], "C129": [1.02, 0.37, -2.97], "O157": [-1.48, 2.78, -0.67], "O205": [1.89, -2.56, 1.35], "O152": [-3.39, 0.67, -0.61], "C132": [-1.11, -1.86, -2.93], "C125": [-1.94, 1.13, -2.96], "O202": [0.64, 3.44, 1.36], "O187": [-0.77, 0.98, 3.62], "O159": [-2.87, -2.24, -0.68], "Si147": [0.17, -3.09, -2.29], "O213": [3.15, 2.24, 0.87], "Si137": [-3.62, 0.62, -2.31], "Si144": [-2.81, -2.34, -2.32], "Al281": [-2.94, -1.89, 2.84], "O238": [-4.12, -1.44, 1.35], "Si117": [-1.1, -1.85, -4.83], "Si110": [-1.95, 1.12, -4.85], "Al221": [-4.91, -3.11, 0.48]}, "top, those over 0.1 Å from the start": {"H286": [0.0, 0.0, 0.0], "O285": [0.55, 0.43, 0.97], "Al248": [-0.29, 2.17, 0.49], "Si141": [-0.68, -0.13, -2.14], "Al264": [2.45, 0.69, 0.34], "O187": [-0.71, 0.99, 3.54], "O159": [-2.98, -2.29, -0.65], "Al221": [-4.82, -3.06, 0.43]}, "end, those over 0.1 Å from the start": {"H286": [0.37, -0.14, 0.34], "O285": [0.69, 0.41, 1.11], "Al248": [-0.3, 2.19, 0.47], "Si141": [-0.78, -0.16, -2.14], "Al264": [2.58, 0.72, 0.32], "O211": [-1.57, -1.06, 1.79], "Al197": [-2.57, -0.75, 0.17], "O159": [-3.02, -2.31, -0.66], "O238": [-4.02, -1.33, 1.32], "Al221": [-4.75, -3.04, 0.41]}}, "other_routes_in_r²SCAN": ["Its end relaxed to the start's bonds, or most of the way."], "run_times": ["r²SCAN relaxation in our DFT code (285 atoms): 49 s on 16 vCPUs (AMD EPYC).", "r²SCAN single point with a search for lower states in our DFT code, 4 runs (285 atoms): 80 to 310 s each on 16 vCPUs (AMD EPYC, Intel Xeon).", "sketches of the reaction's routes from a model of springs: 3 s on 2 vCPUs (AMD EPYC).", "searches for saddles and their ends with a learned potential, and not DFT (285 atoms): 29 s on one shared H100.", "r²SCAN single point in our DFT code, 4 runs (285 atoms): 29 to 47 s each on 16 vCPUs (AMD EPYC, Intel Xeon).", "r²SCAN relaxation of a reaction's end in our DFT code, 6 runs (285 atoms): 46 to 148 s each on 16 vCPUs (AMD EPYC, Intel Xeon).", "r²SCAN elastic band in our DFT code (285 atoms): 680 s on 16 vCPUs (Intel Xeon).", "HSE06 relaxation in our DFT code (285 atoms): 221 s on 16 vCPUs (AMD EPYC).", "HSE06 single point with a search for lower states in our DFT code (285 atoms): 33 s on one H200.", "HSE06 relaxation of a reaction's end in our DFT code, 2 runs (285 atoms): 298 to 453 s each on 16 vCPUs (Intel Xeon, Intel Xeon 6975P-C).", "HSE06 elastic band in our DFT code (285 atoms): 2,152 s on 32 vCPUs (AMD EPYC 9755).", "HSE06 single point with a search for lower states in our DFT code, 3 runs (285 atoms): 763 to 937 s each on 32 vCPUs (AMD EPYC 9755, Intel Xeon).", "HISS single point with a search for lower states in our DFT code, 3 runs (285 atoms): 816 to 1,201 s each on 32 vCPUs (Intel Xeon).", "HISS single point with a search for lower states in our DFT code (285 atoms): 75 s on one H200.", "r²SCAN displacements of hydrogen in our DFT code, 3 runs (285 atoms): 165 to 370 s each on 16 vCPUs (AMD EPYC, Intel Xeon)."]}